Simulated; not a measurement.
{"formula": "TaCrSi2", "space_group": "Pbam", "property": "relaxed structure and formation energy", "method": {"name": "r²SCAN", "program": "dft", "known_error": "On magnetic metals in our tests, it missed measured formation enthalpies by 0.08 eV per atom and volumes by 2% on average. Its competing phases and elements may have used any of our builds. Put on one zero, their energies agreed within 0.13 meV per atom in nine of ten, but about one magnetic run in fifty ended in another state."}, "notes": ["A learned potential took the relaxation's first steps, and DFT finished it. No distortion of lower symmetry was looked for, except any that an order of spins or orbitals brings, so the crystal may be unstable against one.", "The values with spin–orbit coupling rest on a further run, with no atom moved and the spins started along c. All the others leave it out.", "The hull is built from a list of measured and predicted phases of these elements, in the same method. Most of those were relaxed by a learned potential and then loosely by DFT, which in a few left the potential's cell as it was.", "In our tests the cohesive energies of 22 transition metals missed by 0.4 eV per atom on average, and a compound carries its elements' errors in proportion.", "The states at the Fermi level are averaged over about 0.1 eV.", "A label such as Ta1 counts that element's sites, in the structure's order.", "The formation energy is relative to bcc Ta, antiferromagnetic bcc Cr and diamond Si.", "Our list of phases has no other structure of this formula, so none was compared.", "r²SCAN puts the magnetic metals Cr, Fe and Co too low in energy beside many of their compounds, so one that has been made can seem unstable, most of all where that element is among its competing phases. In our tests, the formation energies of CoSb, Co₂P, Zr₂Co, HfCo₂, FeGe, FeSi and Cr₃Si lay about 0.1 to 0.2 eV per atom above measured ones, but those of Pt's alloys with Cr or Fe (CrPt₃, FePt, FePt₃ and Fe₃Pt) lay about as far below.", "r²SCAN can give a metal moments that are too large, or that the real one lacks, and can choose the wrong order."], "structure": {"cell": {"a": 8.808, "b": 9.504, "c": 7.803}, "sites": [["Ta", "4g", 0.171, 0.1797, 0], ["Ta", "8i", 0.1701, 0.4551, 0.239], ["Cr", "4e", 0, 0, 0.2455], ["Cr", "8i", 0.0809, 0.7519, 0.2506], ["Si", "4g", 0.0378, 0.6219, 0], ["Si", "4g", 0.1261, 0.8951, 0], ["Si", "4h", 0.035, 0.622, 0.5], ["Si", "4h", 0.129, 0.9064, 0.5], ["Si", "8i", 0.172, 0.1833, 0.3489]], "relaxed_in": "r²SCAN", "before_relaxation": {"source": "a calculated one from the Alexandria database", "space_group": "Pbam", "cell": {"a": 8.847, "b": 9.523, "c": 7.835}, "sites": [["Ta", "4g", 0.1709, 0.1816, 0], ["Ta", "8i", 0.1706, 0.4548, 0.2408], ["Cr", "4e", 0, 0, 0.2442], ["Cr", "8i", 0.0813, 0.7521, 0.2492], ["Si", "4g", 0.0383, 0.6213, 0], ["Si", "4g", 0.1273, 0.8979, 0], ["Si", "4h", 0.036, 0.6235, 0.5], ["Si", "4h", 0.1257, 0.9068, 0.5], ["Si", "8i", 0.1716, 0.1826, 0.3489]]}}, "values": {"formation_energy_eV_per_atom": -0.367, "energy_above_hull_meV_per_atom": 59, "cohesive_energy_eV_per_atom": 5.56, "band_gap_eV": 0.0, "states_at_fermi_level_per_eV_per_atom": 0.55, "unenhanced_sommerfeld_coefficient_mJ_per_K2_per_mol_of_atoms": 1.29, "density_g_per_cm3": 8.82, "volume_Å3_per_atom": 13.61, "magnetic_order": "antiferromagnetic", "kind_of_order_is_decided_in_this_method": true, "net_moment_μB_per_formula_unit": 0.0, "formation_energy_with_spin_orbit_eV_per_atom": -0.366, "band_gap_with_spin_orbit_eV": 0.0, "states_at_fermi_level_with_spin_orbit_per_eV_per_atom": 0.55, "dimensions_of_bonding": 3, "is_polar": false, "nearest_neighbours_Å": {"Cr–Si": 2.34, "Si–Si": 2.36, "Ta–Si": 2.62}, "neighbours": {"Ta1": "7 Si at 2.62 to 2.73 Å, 6 Cr (2 at 2.98, 2 at 3.01 and 2 at 3.03 Å) and 4 Ta (2 at 3.16 and 2 at 3.21 Å)", "Ta2": "8 Si at 2.65 to 2.84 Å, 4 Cr at 2.92 to 2.96 Å and 3 Ta (1 at 3.12, 1 at 3.16 and 1 at 3.21 Å)", "Cr1": "6 Si (2 at 2.43 and 4 at 2.45 Å), 2 Cr at 2.46 Å and 4 Ta (2 at 2.94 and 2 at 2.98 Å) [distorted icosahedron]", "Cr2": "6 Si at 2.34 to 2.47 Å, 1 Cr at 2.46 Å and 5 Ta at 2.92 to 3.03 Å [distorted icosahedron]", "Si1": "2 Cr at 2.34 Å, 2 Si at 2.41 and 2.71 Å and 6 Ta (1 at 2.62, 1 at 2.63 and 4 at 2.71 Å)", "Si2": "4 Cr (2 at 2.42 and 2 at 2.43 Å), 5 Ta at 2.65 to 2.73 Å and 1 Si at 2.71 Å", "Si3": "2 Cr at 2.34 Å, 6 Si (1 at 2.40 and 5 at 2.83 to 2.90 Å) and 4 Ta (2 at 2.82 and 2 at 2.84 Å)", "Si4": "4 Cr (2 at 2.45 and 2 at 2.47 Å), 2 Ta at 2.74 Å and 8 Si at 2.83 to 3.02 Å", "Si5": "6 Si (1 at 2.36 and 5 at 2.85 to 3.02 Å), 3 Cr (1 at 2.40, 1 at 2.44 and 1 at 2.45 Å) and 3 Ta at 2.72 Å [distorted icosahedron]"}, "lowest_mixture_of_other_formulas": [{"formula": "Ta2Cr4Si5", "space_group": "Ibam", "share_of_atoms": 0.393, "formation_energy_eV_per_atom": -0.379}, {"formula": "CrSi2", "space_group": "I4/mmm", "share_of_atoms": 0.321, "formation_energy_eV_per_atom": -0.267, "structure_is_from": "the Materials Project"}, {"formula": "Ta5Si3", "space_group": "I4/mcm", "share_of_atoms": 0.286, "formation_energy_eV_per_atom": -0.669, "structure_is_from": "the Materials Project"}], "energy_above_that_mixture_meV_per_atom": 59}, "notes_on_the_results": {"notes": ["The CrSi₂ in the mixture lies 21 meV per atom below a measured form, which is in space group P6_422 (COD 1532201)."]}, "run_times": {"relaxation_and_ground_state": ["The learned potential PET-OMat, first guess at the structure, which DFT may not use (48 atoms): 12 s on 4 vCPUs (AMD EPYC).", "r²SCAN single point, 71 runs: from 21 s (48 atoms, 54 k-points, light settings) to 7.4 min (48 atoms, 54 k-points, spin-polarised, light settings) on 16 vCPUs (Intel Xeon), summing to 2.8 h.", "r²SCAN relaxation, 8 runs: from 45 s (48 atoms, 72 k-points, 6 steps) to 9.0 min (96 atoms, 36 k-points, spin-polarised, 8 steps) on 16 vCPUs, summing to 37 min.", "r²SCAN single point, 6 runs (spin-polarised, light settings): from 5.4 min to 13 min (both of those: 48 atoms, 54 k-points) on 16 vCPUs (Intel Xeon), summing to 55 min.", "r²SCAN single point (48 atoms, 54 k-points, spin-polarised, light settings): 7.8 min on 32 vCPUs (AMD EPYC).", "r²SCAN single point, with its SCF unconverged (48 atoms, 54 k-points, spin-polarised, light settings): 14 min on 16 vCPUs (AMD EPYC).", "r²SCAN single point with band energies (96 atoms, 80 k-points, bands at 66 k-points, spin-polarised): 17 min on 16 vCPUs (Intel Xeon).", "r²SCAN single point with density of states (96 atoms, 18 k-points, 144-point k-mesh for the density of states, spin-polarised): 3.5 min on 16 vCPUs (Intel Xeon).", "r²SCAN+SOC single point with density of states (96 atoms, 18 k-points, 144-point k-mesh for the density of states): 28 min on 16 vCPUs (Intel Xeon).", "Together these used 90 vCPU-hours."]}}